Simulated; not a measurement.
{"formula": "ZnIn2TeS3", "space_group": "P1", "property": "Bader charges", "method": {"name": "r²SCAN+rVV10, with Bader's analysis of the density", "program": "our DFT code", "known_error": "In our tests on over 100 crystals, our DFT code's and VASP's mean charges of an element differed by 0.01 e in the median, and by about 0.3 e at most, in perchlorates, where our DFT code's match a calculation with all the electrons."}, "notes": ["A Bader charge is not an oxidation state: in a salt it's usually smaller, and in an alloy it also counts how the atoms share the space.", "Our own script averages the atoms' charges, and gives any maximum of the density on a bond between two like atoms of a non-metal or metalloid to those atoms.", "The values leave out spin–orbit coupling.", "The remaining notes are on the crystal's structure and ground state.", "The gap in r²SCAN+rVV10 is typically 20 to 30% too narrow, by our tests."], "values": {"mean_charges_e": {"Zn": 0.86, "In": 1.19, "Te": -0.48, "S": -0.92}, "mean_basin_volumes_Å3": {"Zn": 14.3, "In": 20.1, "Te": 38.7, "S": 30.0}}, "structure": {"cell": {"a": 5.636, "b": 5.672, "c": 6.837, "alpha": 112.42, "beta": 112.2, "gamma": 91.64}, "sites": [["Zn", "1a", 0, 0, 0], ["In", "1a", 0.5124, 0.4818, 0.9941], ["In", "1a", 0.7378, 0.2176, 0.4791], ["Te", "1a", 0.1402, 0.6466, 0.703], ["S", "1a", 0.3581, 0.3534, 0.2422], ["S", "1a", 0.6344, 0.0946, 0.7533], ["S", "1a", 0.8934, 0.8575, 0.2417]], "relaxed_in": "r²SCAN+rVV10", "starting_structure": "a calculated one from the Open Quantum Materials Database"}, "ground_state": {"method": "r²SCAN+rVV10", "program": "our DFT code", "energy_above_hull_meV_per_atom": 46, "magnetic_order": "none"}, "run_times": {"this_property": ["Our DFT code, r²SCAN+rVV10 single point with Bader charges (7 atoms, 294 k-points): 19 s on 16 vCPUs (AMD EPYC)."]}}